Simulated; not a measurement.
{"formula": "Fe4Nb2O9", "space_group": "Cc", "property": "relaxed structure and formation energy", "method": {"name": "r²SCAN+U (U = 2.5 eV on Fe)", "program": "dft", "known_error": "On oxides and halides with a U in our tests, it missed measured formation enthalpies by 0.03 eV per atom and volumes by 1% on average. Its competing phases and elements may have used any of our builds. Put on one zero, their energies agreed within 0.13 meV per atom in nine of ten, but about one magnetic run in fifty ended in another state."}, "notes": ["A learned potential took the relaxation's first steps, and DFT finished it. No distortion of lower symmetry was looked for, except any that an order of spins or orbitals brings, so the crystal may be unstable against one.", "The hull is built from a list of measured and predicted phases of these elements, in the same method. Most of those were relaxed by a learned potential and then loosely by DFT, which in a few left the potential's cell as it was.", "The energies of the metals with a U, and of O₂, F₂ and Cl₂, each have a shift that is fitted to measured formation enthalpies.", "A label such as Fe1 counts that element's sites, in the structure's order.", "The formation energy is relative to Fe's fitted energy, bcc Nb and O₂'s fitted energy.", "In our tests on oxides, the gap in r²SCAN with a U missed measured ones by 0.5 eV on average, and was about as often too wide as too narrow.", "r²SCAN+U can choose the wrong magnetic order, or give one to a crystal that really has none.", "With a U, an order of the d orbitals can distort a crystal far more than it really does."], "caution": "Some of these results are doubtful; see the notes after them.", "structure": {"cell": {"a": 9.058, "b": 5.233, "c": 14.249, "beta": 90.03}, "sites": [["Fe", "4a", 0, 0.0045, 0], ["Fe", "4a", 0.0044, 0.0156, 0.7069], ["Fe", "4a", 0.3329, 0.0063, 0.8861], ["Fe", "4a", 0.3361, 0.0196, 0.679], ["Nb", "4a", 0.1633, 0.4876, 0.0502], ["Nb", "4a", 0.1701, 0.4782, 0.3353], ["O", "4a", 0.0032, 0.3251, 0.2774], ["O", "4a", 0.0063, 0.3321, 0.6122], ["O", "4a", 0.0194, 0.3671, 0.9406], ["O", "4a", 0.1567, 0.1642, 0.1074], ["O", "4a", 0.1619, 0.2063, 0.4457], ["O", "4a", 0.1879, 0.1893, 0.7789], ["O", "4a", 0.3037, 0.3678, 0.9422], ["O", "4a", 0.3264, 0.3024, 0.2776], ["O", "4a", 0.3372, 0.3697, 0.6037]], "relaxed_in": "r²SCAN+U (U = 2.5 eV on Fe)", "before_relaxation": {"source": "a calculated one from the Materials Project", "space_group": "P-3c1", "cell": {"a": 5.345, "c": 14.262}, "sites": [["Fe", "4d", "1/3", "2/3", 0.0158], ["Fe", "4d", "1/3", "2/3", 0.3066], ["Nb", "4c", 0, 0, 0.1412], ["O", "6f", 0.2832, 0, 0.25], ["O", "12g", 0.0235, 0.3377, 0.9161]]}}, "values": {"formation_energy_eV_per_atom": -2.208, "energy_above_hull_meV_per_atom": 0, "band_gap_eV": 1.88, "gap_is_direct": false, "least_direct_gap_eV": 1.93, "density_g_per_cm3": 5.44, "volume_Å3_per_atom": 11.26, "magnetic_order": "ferrimagnetic", "kind_of_order_is_decided_in_this_method": true, "net_moment_μB_per_formula_unit": 0.0, "dimensions_of_bonding": 3, "is_polar": true, "nearest_neighbours_Å": {"Nb–O": 1.88, "Fe–O": 1.99}, "neighbours": {"Fe1, Fe2, Fe3 and Fe4": "6 O at 1.99 to 2.38 Å [FeO₆ octahedron, uneven bonds, angles 77 to 107°]", "Nb1 and Nb2": "6 O at 1.88 to 2.19 Å [NbO₆ octahedron, uneven bonds, angles 73 to 105°]", "O1, O2, O4, O6, O8 and O9": "1 Nb at 1.88 to 1.92 Å and 3 Fe at 2.05 to 2.38 Å", "O3, O5 and O7": "2 Fe at 1.99 to 2.09 Å and 2 Nb at 2.09 to 2.19 Å"}, "shortest_distances_of_other_pairs_Å": {"Fe–Fe": 2.95, "Fe–Nb": 3.01, "Nb–Nb": 3.07}, "lowest_mixture_of_other_formulas": [{"formula": "FeNb2O6", "space_group": "Pbcn", "share_of_atoms": 0.6, "formation_energy_eV_per_atom": -2.718, "structure_is_from": "the Materials Project"}, {"formula": "Fe3O4", "space_group": "Imma", "share_of_atoms": 0.35, "formation_energy_eV_per_atom": -1.65, "structure_is_from": "the Materials Project"}, {"formula": "Fe", "share_of_atoms": 0.05}], "energy_above_that_mixture_meV_per_atom": 0}, "notes_on_the_results": {"notes": ["The crystal's relaxation began in space group P-3c1 with 30 atoms in the primitive cell, and didn't keep that symmetry.", "Through their 6 O, Fe1 and Fe3 each share a face with 1 Fe, edges with 3 Nb, and corners with 6 Fe (Fe–O–Fe 111 to 131°) and 3 Nb. Through their 6 O, Fe2 and Fe4 each share a face with 1 Fe, edges with 3 Fe, and corners with 3 Fe (Fe–O–Fe 127 to 131°) and 6 Nb. Through its 6 O, each Nb shares a face with 1 Nb, edges with 3 Fe, and corners with 9 Fe.", "Another structure of this formula, one from the Materials Project in space group P-3c1, lies 13 meV per atom above the crystal.", "The lowest calculated mixture of competing phases rests on the fitted energy of Fe, with which that metal's compounds are usually off by 0.1 eV for each of its atoms, and seldom by over 0.3. Alloys and other metal-rich compounds of Fe are left out in r²SCAN+U, and one of them might lower the mixture.", "Its opposed Fe moments are equal, as in an antiferromagnet, and it counts as ferrimagnetic only because no symmetry relates their sites.", "Occupations of the d shells' natural orbitals, out of 1 for each spin, with U = 2.5 eV on Fe: Fe4, majority 1.00 × 2, 0.99 × 2, 0.98 and minority 0.98, 0.12, 0.08, 0.04, 0.03; Fe2, majority 1.00 × 2, 0.99 × 2, 0.98 and minority 0.98, 0.12, 0.08, 0.04, 0.03; Fe3, majority 1.00 × 2, 0.99 × 3 and minority 0.96, 0.12, 0.09, 0.04 × 2; Fe1, majority 1.00 × 2, 0.99 × 3 and minority 0.96, 0.13, 0.09, 0.04 × 2.", "The electrons with a U may settle in several states, and this is the lowest that a search found in this cell. The orbitals with a U have less symmetry than the starting structure, and the atoms were free to follow.", "The band gap is indirect, from Γ to the zone-boundary point k = (1, 0, 0). Both edges of the gap belong to the spin of the positive moments. The least direct gap within one spin lies at Γ. Here k is in the reciprocal axes of the conventional cell."]}, "run_times": {"relaxation_and_ground_state": ["The learned potential PET-OMat, first guess at the structure, which DFT may not use (30 atoms): 9 s on 4 vCPUs (AMD EPYC).", "r²SCAN+U single point (30 atoms, 36 k-points, spin-polarised): 57 s on 4 vCPUs (AMD EPYC).", "r²SCAN+U single point, 2 runs (30 atoms, 36 k-points, spin-polarised): 8.7 to 16 min each on 16 vCPUs.", "r²SCAN+U search for the lowest filling of the orbitals, 3 runs (30 atoms, 9 k-points, spin-polarised, light settings): 5.5 to 53 min each on 4 vCPUs (Intel Xeon), summing to 91 min.", "r²SCAN+U single point, 6 runs (30 atoms): from 16 s (32 k-points, light settings) to 11 min (36 k-points, spin-polarised) on 4 vCPUs (Intel Xeon), summing to 28 min.", "r²SCAN+U single point, 72 runs (spin-polarised): from 14 s (30 atoms, 32 k-points, light settings) to 2.6 min (30 atoms, 120 k-points) on 16 vCPUs, summing to 46 min.", "r²SCAN+U single point, with its SCF unconverged, 2 runs (30 atoms, 36 k-points, spin-polarised): 12 to 13 min each on 4 vCPUs (Intel Xeon).", "r²SCAN+U relaxation, 3 runs (30 atoms, spin-polarised): from 54 s (32 k-points, 8 steps) to 3.5 min (36 k-points, 13 steps) on 16 vCPUs, summing to 6.4 min.", "r²SCAN+U single point with band energies, 2 runs (30 atoms, 120 k-points, spin-polarised): 34 s (bands at 15 k-points) and 82 s (bands at 85 k-points) on 16 vCPUs (AMD EPYC).", "Together these used 31 vCPU-hours."]}}